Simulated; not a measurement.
{"formula": "SrRe2O8", "space_group": "P-3m1", "property": "effective masses", "method": {"name": "r²SCAN+rVV10 without spin–orbit coupling or phonons, as the bare bands' conductivity masses, averaged over each edge's carriers at 300 K", "program": "The DFT code and BoltzTraP2 26.3.1", "known_error": "We have no test on bands as narrow as its holes', whose masses depend strongly on the functional, and whose real carriers often hop as small polarons, while in our tests the electrons' masses of 12 semiconductors were 8% off HSE06's."}, "notes": ["A carrier's mass is the harmonic mean over directions.", "The distance to the next band is the least at one k-point, among the states within 0.1 eV of the edge.", "The remaining notes are on the crystal's structure and ground state.", "The gap in r²SCAN+rVV10 is typically 20 to 30% too narrow, by our tests."], "caution": "The crystal's structure or ground state is in some doubt; see the notes after the results.", "structure": {"cell": {"a": 6.567, "c": 4.841}, "sites": [["Sr", "1a", 0, 0, 0], ["Re", "2d", "1/3", "2/3", 0.3692], ["O", "2d", "1/3", "2/3", 0.7226], ["O", "6i", 0.1883, 0.8117, 0.2606]], "relaxed_in": "r²SCAN+rVV10", "starting_structure": "a calculated one, made by putting other elements into a structure from the Materials Project or the Crystallography Open Database and relaxing it with the learned potential PET-OMat"}, "values": {"electron_mass_mₑ": 2.0, "electron_masses_by_direction_mₑ": {"in the ab plane": 1.8, "along c": 2.4}, "electron_density_of_states_mass_mₑ": 3.0, "effective_density_of_conduction_states_at_300_K_per_cm3": 1.3e+20, "conduction_bottom_at": "A", "distance_to_the_next_conduction_band_eV": 0.0, "hole_mass_mₑ": 6.7, "hole_masses_by_direction_mₑ": {"in the ab plane": 26, "along c": 2.7}, "hole_density_of_states_mass_mₑ": 18, "effective_density_of_valence_states_at_300_K_per_cm3": 1.9e+21, "valence_top_at": "A", "distance_to_the_next_valence_band_eV": 0.0}, "ground_state": {"method": "r²SCAN+rVV10", "program": "dft", "energy_above_hull_meV_per_atom": 32, "magnetic_order": "none"}, "notes_on_the_results": {"notes": ["Two bands meet at the conduction bottom, to within 5 meV.", "Two bands meet at the valence top, to within 5 meV.", "The remaining notes are on the crystal's structure and ground state.", "The crystal's relaxation moved far from the starting structure.", "The crystal lies 32 meV per atom above another structure of this formula, one built by analogy with a form of SrTc₂O₈, in space group R-3."]}, "run_times": {"this_property": ["r²SCAN+rVV10 single point with band energies, 2 runs (11 atoms, 60 k-points): 9 s (bands at 22 k-points) and 16 s (bands at 53 k-points) on 4 vCPUs (Intel Xeon).", "r²SCAN+rVV10 single point with band energies, 3 runs (11 atoms, 60 k-points): from 8 s (bands at 194 k-points) to 11 s (bands at 320 k-points) on 16 vCPUs (Intel Xeon), summing to 28 s.", "BoltzTraP2, band interpolation and Boltzmann transport (11 atoms, 11 bands, 237 irreducible k-points): 7 s on 4 vCPUs (AMD EPYC).", "Together these used 9.6 vCPU-minutes."]}}